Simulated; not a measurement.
{"formula": "VCl3", "space_group": "R-3", "property": "relaxed structure and ground state", "method": {"name": "BLYP", "program": "dft", "in_general": "The crystal is relaxed with density functional theory in a plane-wave PAW code, using BLYP, a GGA functional, with spin. DFT starts from a learned potential's guess (PET-MAD or PET-OMat) where that lies near the starting structure, and from the starting structure too where the guess goes far. A few collinear magnetic orders are tried wherever a moment survives, and the relaxation keeps the starting symmetry unless such an order lowers it. All this is at 0 K, for perfectly ordered crystals, without zero-point energy, spin–orbit coupling, a Hubbard U or long-range dispersion forces.", "caveats": ["The ground state's runs didn't search the filling of the open d or f shell, so a state of lower energy, perhaps with a gap, may have been missed."]}, "notes": ["The V ions lie on a symmetry axis with their d level partly filled, and no run started from a Jahn–Teller distortion that alternates from ion to ion. So BLYP could have missed a gap that needs such a distortion, or an order of the orbitals or charges."], "caution": "Some of these results are doubtful; see the notes after them.", "values": {"volume_Å3_per_atom": 46.75, "density_g_per_cm3": 1.4, "formation_energy_eV_per_atom": -1.349, "band_gap_eV": 0.0, "magnetic_order": "ferromagnetic", "net_spin_moment_μB_per_formula_unit": 2.0, "largest_atomic_spin_moment_μB": 1.78}, "structure": {"cell": {"a": 6.378, "c": 31.85}, "sites": [["V", "6c", 0, 0, 0.1667], ["Cl", "18f", 0, 0.3817, 0.4568]], "relaxed_in": "BLYP", "starting_structure": "a measured one from the Crystallography Open Database", "before_relaxation": {"space_group": "R-3", "cell": {"a": 6.012, "c": 17.34}, "sites": [["V", "6c", 0, 0, 0.1667], ["Cl", "18f", 0, 0.3333, 0.422]]}}, "measured": ["The calculation began from the structure of COD 1536707 (Klemm and Krose, Zeitschrift für anorganische und allgemeine Chemie 253, 218, 1947)."], "notes_on_the_results": {"notes": ["Relaxed VCl₃: space group R-3, 8 atoms in the primitive cell, 46.75 Å³ per atom, 1.40 g/cm³", "Neighbours: V has 6 Cl at 2.42 Å [VCl₆ octahedron, angles 81 to 99°]. Cl has 2 V at 2.42 Å (99° apart). The shortest V–V distance is 3.68 Å.", "The strongest bonds, judged by their lengths, form layers.", "DFT ends in this structure both from the starting structure and from a learned potential's guess.", "Formation energy: −1.349 eV per atom, from bcc V (space group Im-3m) and Cl₂ molecules.", "Magnetism: undecided, since the lowest states are too close to rank with confidence. One has opposed spins and no net moment, and the results here are for another, which is ferromagnetic, with a net moment of 2.00 μB per formula unit (μ₀M = 0.125 T). The moments within atomic spheres, whose radii are about 0.4 of each atom's shortest bond and so grow with it, are V 1.78 μB.", "This is the lowest state found from 15 collinear starts. On the structure relaxed from parallel spins, rougher runs with fewer k-points give the states these energies in meV per V, by the share of V–V pairs that are opposed: none at 3.68 Å, none at 7.36 Å and all at 10.62 Å, 0.0; parallel, 0; 1/3 at 3.68 Å, 2/3 at 7.36 Å and none at 10.62 Å, +24; 1/3 at 3.68 Å, all at 7.36 Å and none at 10.62 Å, +39; all at 3.68 Å, all at 7.36 Å and none at 10.62 Å, +156. With the full k-points, and relaxed only where that promised a gain, the best other state lies within 0.1 meV per V of it. The list leaves out further states, from +39 up.", "Band gap (BLYP): none, or under 0.05 eV, as the valence and conduction bands touch or nearly do. The density of states at the Fermi level, averaged over about 0.1 eV, is 0.45 per eV per atom. Its spin polarisation is 100%, in favour of the majority spin. It is a half-metal: the minority spin has a gap of 3.55 eV, with the Fermi level 2.14 eV above the gap's lower edge."], "on_the_method": {"caveats": ["Its layers, chains or molecules are all but unbound in this functional, so its volume probably depends on where the relaxation stopped."]}}, "run_times": {"this_calculation": ["BLYP single point, 12 runs: from 4 s (8 atoms, 50 k-points, light settings) to 9 s (8 atoms, 100 k-points, spin-polarised, light settings) on 4 vCPUs (Intel Xeon), summing to 82 s.", "BLYP single point, 6 runs (spin-polarised, light settings): from 5 s (16 atoms, 32 k-points) to 10 s (32 atoms, 16 k-points) on 16 vCPUs, summing to 43 s.", "BLYP relaxation, 9 runs (spin-polarised): from 4 s (8 atoms, 108 k-points, cell with vacuum, 2 steps) to 54 s (16 atoms, 30 k-points, 15 steps) on 16 vCPUs, summing to 2.7 min.", "BLYP relaxation, 2 runs (8 atoms, spin-polarised): 8 s (49 k-points, 2 steps) and 43 s (98 k-points, 18 steps) on 4 vCPUs (Intel Xeon).", "BLYP single point, 2 runs (spin-polarised, light settings): 8 s (8 atoms, 50 k-points) and 12 s (16 atoms, 25 k-points) on 4 vCPUs (Intel Xeon).", "BLYP single point with band energies, 2 runs (8 atoms, 256 k-points, spin-polarised): 7 s (bands at 37 k-points) and 12 s (bands at 113 k-points) on 16 vCPUs (AMD EPYC).", "Together these used 70 vCPU-minutes."]}}